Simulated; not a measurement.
{"material": "amorphous SiO₂/largely crystalline HfO₂ with an oxide layer of 75% W and 25% Mo", "family": "dipole layers between amorphous silica and largely crystalline hafnia", "design": {"dopant": "W", "codopant": "Mo", "share": 25}, "added_cations_1e14_per_cm2": {"Mo": 1.81, "W": 5.44}, "method": "Learned potentials made this structure. NEP89 quenched the two films, and PET-MAD relaxed them, and then, with every mass set to 25 u, melted the middle of the stack at 5000 K, held it at 3200 K for 4.5 ps, cooled it to 1400 K in 9 ps and then to 100 K, and relaxed it. r²SCAN at 500 eV (PAW, Γ point, dipole correction) then relaxed it for up to 12 steps, towards 0.12 eV/Å. Atoms tagged 0 stayed where the potentials put them, and those tagged 2 moved as one body. The undoped stacks' and crystalline oxides' values were calculated beforehand in the DFT code, with the same PAW files. A threshold shift is the vacuum step of a blank, which is the same stack with a layer of HfO₂, less this stack's.", "check_against_measurements": "This method missed its check: for six elements, differences between mean shifts were 0.32 V off, where 0.25 was allowed and predicting no change gives 0.44. That supports a large change's direction, and not its size. The other quantities are unchecked. No measured shift was compared for Mo. No measured shift was compared for W.", "limits": "There is no silicon channel, gate metal or fixed charge, and the layer was put at the interface by hand. The potentials have no explicit long-range electrostatics. PET-MAD's energies favour large dipoles more than r²SCAN's do, so it probably exaggerates differences between layers. The slab's free faces can set its gap. The melt's height is fixed by an assumed volume for each oxide, which the added thickness mostly repeats.", "note": "This is one small glass. Its step scatters from glass to glass by 0.6 to 1.2 V, depending on the layer, so only the mean of many is a prediction. A state's shares are as the DFT code divides it among the atoms, and another division would give other shares.", "zero_of_the_shifts": "The blank only adds HfO₂ to HfO₂, which should shift nothing, yet its vacuum step lies 0.26 ± 0.05 V from that of the stack with no layer, for an unknown cause. So the zero of these shifts is unsure by about that much, and those from the blank were mostly more negative than the measured ones. This layer's mean shift is negative from the blank and positive from the stack with no layer, so the calculation doesn't show which way it moves a threshold.", "threshold_shift_of_all_cells_V": {"mean": -0.197, "standard_error": 0.074, "cells": 125, "mean_from_the_stack_with_no_layer": 0.069}, "r2SCAN": {"vacuum_step_hafnia_less_silica_eV": -1.724, "slab_gap_eV": 2.541, "highest_filled_state_shares": {"O": 0.95, "Si": 0.0, "Hf": 0.04, "W": 0.01, "Mo": 0.0}, "lowest_empty_state_shares": {"O": 0.38, "Si": 0.01, "Hf": 0.02, "W": 0.51, "Mo": 0.09}, "threshold_shift_V": 0.165, "largest_force_left_eV_per_angstrom": 0.079, "dopants": {"Mo": {"effective_coordination_number": 3.85, "oxygen_bond_angstrom": 1.78, "share_of_its_oxygens_on_Si": 0.0, "share_of_its_oxygens_on_Hf": 0.33}, "W": {"effective_coordination_number": 4.36, "oxygen_bond_angstrom": 1.824, "share_of_its_oxygens_on_Si": 0.21, "share_of_its_oxygens_on_Hf": 0.5}}, "Si_O_Si_bridges": 45, "oxygens_on_one_Si": 6, "O_O_bonds": 0}, "structure_from_the_learned_potentials": {"cell_angstrom": [10.5, 10.5, 31.0], "elements": "O O Si O O O O Si Si O O Si O O O Si O O Si Si Si O O Si O O O Si O O Si Si O O O O O Si Si O O O Si Si O O Si O O Si O O O O O O O O O Si O Si Si O O O O Si Si O O Si O Hf O Hf O Hf Hf O O Hf Hf O O O O Hf O O O O O O O Hf O Hf O Hf O Hf O O Hf O O Hf O O O Hf O Hf O O O O O Hf O O O Hf O O O O Hf Hf O Hf Hf Hf O O O Hf O O O O O Hf O O O W W O O O O O O O W O O O O O O O W O O O O W O O W Mo O Mo", "tags": "01110100010100111001001000001100110001001010111011101010000110101111011111221112112122221122211211111212211122222222111112111212122112122221122211111111111111111111111111111111", "positions_angstrom": [[2.293, 9.936, 7.423], [7.742, 0.549, 10.342], [4.464, 10.038, 13.846], [5.319, 6.825, 10.997], [10.026, 10.475, 7.628], [0.802, 2.928, 16.334], [7.614, 9.796, 6.32], [3.198, 8.731, 6.829], [0.568, 2.601, 8.896], [3.847, 3.772, 13.463], [9.346, 1.275, 5.532], [3.841, 1.166, 11.377], [1.461, 1.271, 8.904], [9.196, 4.045, 5.663], [6.457, 3.857, 13.22], [6.446, 6.068, 10.028], [9.597, 7.657, 12.077], [6.15, 9.936, 8.475], [1.002, 10.329, 8.323], [7.484, 4.024, 11.971], [3.392, 6.002, 7.705], [3.493, 7.612, 7.982], [8.489, 5.251, 12.338], [0.441, 7.893, 6.029], [5.853, 1.203, 6.514], [0.282, 7.858, 7.67], [1.754, 5.787, 7.772], [6.083, 5.442, 6.971], [7.823, 6.856, 10.371], [4.997, 0.314, 10.609], [0.398, 6.431, 8.481], [9.341, 2.633, 6.452], [6.643, 4.539, 10.636], [2.982, 4.972, 11.312], [2.081, 8.043, 5.757], [0.166, 2.857, 7.354], [4.703, 9.292, 6.347], [3.085, 4.009, 10.021], [6.062, 10.117, 6.859], [10.09, 9.16, 5.448], [5.282, 4.263, 15.595], [6.029, 2.026, 8.974], [5.493, 7.296, 12.57], [9.2, 10.286, 6.223], [0.828, 9.519, 9.696], [1.549, 3.714, 9.528], [1.011, 10.174, 11.174], [9.614, 5.577, 7.885], [10.148, 0.532, 11.533], [5.188, 4.51, 13.942], [9.715, 2.391, 9.752], [6.267, 6.156, 8.414], [4.722, 8.672, 12.993], [4.55, 5.86, 6.504], [2.344, 0.559, 11.38], [10.116, 6.56, 5.517], [7.469, 5.895, 6.198], [5.995, 3.833, 6.975], [8.076, 2.392, 7.432], [6.264, 0.563, 9.645], [4.353, 0.876, 12.94], [9.087, 5.544, 6.308], [8.977, 1.492, 10.881], [3.85, 4.76, 8.675], [1.303, 8.779, 11.959], [1.264, 6.302, 12.625], [7.083, 7.505, 12.819], [0.604, 7.35, 11.607], [6.465, 2.39, 7.457], [8.253, 2.61, 11.826], [0.554, 6.706, 10.072], [8.268, 6.82, 11.942], [8.021, 4.921, 20.167], [8.098, 0.839, 21.394], [4.565, 0.538, 23.543], [8.057, 1.799, 25.122], [6.75, 1.207, 17.405], [1.14, 6.188, 21.474], [2.864, 3.51, 20.054], [6.303, 2.95, 25.551], [4.547, 2.272, 19.885], [6.343, 8.758, 20.164], [9.804, 4.385, 24.02], [9.678, 7.152, 21.719], [4.565, 5.787, 23.538], [9.81, 0.509, 25.496], [1.054, 0.543, 23.538], [4.559, 7.047, 25.119], [8.166, 9.689, 16.067], [6.485, 7.096, 21.811], [9.813, 8.2, 25.549], [8.061, 8.515, 23.736], [4.562, 8.514, 23.73], [9.285, 3.887, 18.204], [9.96, 1.972, 21.381], [4.558, 1.8, 25.122], [8.003, 2.349, 19.833], [4.64, 6.018, 21.411], [8.034, 10.046, 19.889], [6.255, 3.348, 20.287], [2.754, 9.922, 21.828], [1.055, 1.8, 25.121], [1.049, 4.737, 20.084], [1.054, 3.267, 23.729], [1.057, 7.05, 25.116], [2.606, 1.962, 21.35], [4.964, 6.327, 17.279], [9.8, 3.596, 20.18], [6.314, 0.509, 25.494], [4.557, 3.261, 23.727], [2.807, 5.758, 25.481], [9.81, 9.637, 24.022], [8.053, 5.793, 23.539], [2.806, 4.38, 24.017], [8.055, 3.266, 23.731], [1.049, 5.79, 23.536], [6.348, 9.857, 21.882], [6.263, 8.959, 17.954], [4.581, 9.907, 19.966], [2.066, 5.951, 16.88], [4.832, 7.41, 19.938], [2.808, 8.197, 25.547], [2.949, 7.129, 21.577], [4.449, 0.771, 21.379], [0.747, 10.259, 19.643], [6.308, 5.758, 25.495], [2.962, 4.611, 21.796], [6.308, 8.199, 25.552], [3.002, 8.351, 19.79], [6.313, 9.633, 24.025], [8.065, 0.542, 23.54], [1.057, 0.616, 21.389], [9.795, 8.805, 19.963], [6.306, 4.384, 24.022], [7.782, 6.29, 16.941], [9.805, 2.951, 25.549], [2.808, 0.508, 25.489], [8.059, 7.047, 25.123], [2.806, 2.949, 25.547], [6.475, 3.717, 18.109], [9.791, 9.916, 21.872], [1.06, 8.517, 23.725], [9.804, 5.759, 25.491], [2.811, 9.633, 24.022], [0.169, 5.747, 17.087], [1.161, 2.483, 19.081], [2.609, 6.829, 18.524], [2.237, 9.547, 16.329], [6.621, 10.082, 16.63], [6.292, 1.847, 21.654], [4.661, 4.751, 19.724], [3.771, 2.626, 10.632], [6.245, 4.599, 21.904], [9.678, 8.302, 18.019], [3.237, 4.199, 17.633], [9.493, 1.332, 17.6], [8.206, 2.64, 17.484], [1.858, 7.829, 16.029], [9.677, 4.724, 21.915], [1.104, 3.522, 13.057], [3.11, 9.274, 17.84], [5.559, 10.141, 15.076], [5.015, 6.101, 13.586], [2.345, 5.334, 14.906], [8.108, 6.198, 21.469], [1.017, 7.784, 20.257], [8.158, 3.076, 15.847], [2.602, 1.103, 17.012], [9.524, 7.494, 15.151], [5.0, 4.638, 17.377], [8.033, 7.468, 20.027], [0.622, 10.29, 16.505], [2.233, 4.776, 13.142], [0.956, 1.658, 17.414], [3.078, 9.93, 14.725], [9.328, 7.001, 16.759]]}, "structure_after_r2SCAN": {"cell_angstrom": [10.5, 10.5, 31.0], "elements": "O O Si O O O O Si Si O O Si O O O Si O O Si Si Si O O Si O O O Si O O Si Si O O O O O Si Si O O O Si Si O O Si O O Si O O O O O O O O O Si O Si Si O O O O Si Si O O Si O Hf O Hf O Hf Hf O O Hf Hf O O O O Hf O O O O O O O Hf O Hf O Hf O Hf O O Hf O O Hf O O O Hf O Hf O O O O O Hf O O O Hf O O O O Hf Hf O Hf Hf Hf O O O Hf O O O O O Hf O O O W W O O O O O O O W O O O O O O O W O O O O W O O W Mo O Mo", "tags": "01110100010100111001001000001100110001001010111011101010000110101111011111221112112122221122211211111212211122222222111112111212122112122221122211111111111111111111111111111111", "positions_angstrom": [[2.293, 9.936, 7.423], [7.699, 0.565, 10.374], [4.32, 9.995, 13.598], [5.287, 6.751, 10.903], [10.026, 10.475, 7.628], [0.667, 2.946, 15.875], [7.614, 9.796, 6.32], [3.198, 8.731, 6.829], [0.568, 2.601, 8.896], [3.742, 3.696, 13.25], [9.346, 1.275, 5.532], [3.784, 1.185, 11.276], [1.461, 1.271, 8.904], [9.196, 4.045, 5.663], [6.371, 3.844, 13.065], [6.472, 6.04, 9.999], [9.534, 7.726, 12.014], [6.15, 9.936, 8.475], [1.002, 10.329, 8.323], [7.503, 4.029, 11.923], [3.392, 6.002, 7.705], [3.493, 7.612, 7.982], [8.455, 5.281, 12.351], [0.441, 7.893, 6.029], [5.853, 1.203, 6.514], [0.282, 7.858, 7.67], [1.754, 5.787, 7.772], [6.083, 5.442, 6.971], [7.808, 6.869, 10.369], [4.914, 0.306, 10.51], [0.398, 6.431, 8.481], [9.341, 2.633, 6.452], [6.726, 4.507, 10.545], [2.931, 5.041, 11.22], [2.081, 8.043, 5.757], [0.166, 2.857, 7.354], [4.703, 9.292, 6.347], [3.052, 4.031, 9.972], [6.062, 10.117, 6.859], [10.09, 9.16, 5.448], [5.118, 4.16, 15.367], [6.029, 2.026, 8.974], [5.405, 7.252, 12.457], [9.2, 10.286, 6.223], [0.81, 9.514, 9.686], [1.515, 3.74, 9.507], [0.972, 10.165, 11.164], [9.614, 5.577, 7.885], [10.113, 0.513, 11.531], [5.064, 4.455, 13.74], [9.711, 2.367, 9.741], [6.267, 6.156, 8.414], [4.599, 8.635, 12.762], [4.55, 5.86, 6.504], [2.296, 0.567, 11.345], [10.116, 6.56, 5.517], [7.469, 5.895, 6.198], [5.995, 3.833, 6.975], [8.076, 2.392, 7.432], [6.242, 0.564, 9.636], [4.333, 0.902, 12.816], [9.087, 5.544, 6.308], [8.962, 1.49, 10.88], [3.85, 4.76, 8.675], [1.274, 8.774, 11.95], [1.143, 6.274, 12.581], [6.978, 7.491, 12.78], [0.538, 7.369, 11.582], [6.465, 2.39, 7.457], [8.294, 2.627, 11.836], [0.525, 6.708, 10.063], [8.221, 6.849, 11.948], [7.92, 4.984, 19.662], [7.992, 0.916, 20.896], [4.46, 0.621, 23.022], [7.952, 1.882, 24.601], [6.659, 1.252, 16.956], [1.011, 6.291, 20.96], [2.718, 3.572, 19.543], [6.198, 3.034, 25.03], [4.447, 2.396, 19.398], [6.249, 8.813, 19.704], [9.698, 4.468, 23.499], [9.55, 7.206, 21.283], [4.459, 5.87, 23.017], [9.705, 0.592, 24.975], [0.948, 0.626, 23.018], [4.454, 7.13, 24.598], [8.052, 9.686, 15.588], [6.382, 7.185, 21.316], [9.707, 8.283, 25.028], [7.955, 8.598, 23.215], [4.456, 8.597, 23.21], [9.154, 3.94, 17.706], [9.852, 2.054, 20.916], [4.452, 1.882, 24.601], [7.917, 2.408, 19.366], [4.525, 6.104, 20.917], [7.916, 10.13, 19.388], [6.193, 3.428, 19.803], [2.633, 9.98, 21.268], [0.949, 1.883, 24.6], [0.935, 4.832, 19.574], [0.948, 3.35, 23.208], [0.951, 7.133, 24.595], [2.483, 2.018, 20.818], [4.685, 6.375, 16.763], [9.709, 3.651, 19.671], [6.208, 0.592, 24.973], [4.451, 3.344, 23.206], [2.701, 5.841, 24.96], [9.704, 9.72, 23.502], [7.947, 5.876, 23.018], [2.7, 4.463, 23.496], [7.949, 3.349, 23.21], [0.943, 5.874, 23.015], [6.254, 9.953, 21.387], [6.216, 8.937, 17.554], [4.512, 10.019, 19.467], [1.883, 5.996, 16.62], [4.704, 7.517, 19.495], [2.702, 8.28, 25.026], [2.828, 7.197, 21.153], [4.35, 0.88, 20.858], [0.553, 10.405, 19.082], [6.202, 5.841, 24.974], [2.888, 4.674, 21.259], [6.202, 8.282, 25.032], [2.895, 8.48, 19.413], [6.207, 9.716, 23.504], [7.96, 0.625, 23.02], [0.922, 0.696, 20.86], [9.663, 8.919, 19.42], [6.2, 4.467, 23.501], [7.582, 6.319, 16.587], [9.699, 3.034, 25.028], [2.702, 0.591, 24.969], [7.953, 7.13, 24.602], [2.701, 3.032, 25.026], [6.39, 3.771, 17.658], [9.679, 9.996, 21.355], [0.954, 8.6, 23.204], [9.698, 5.842, 24.97], [2.705, 9.716, 23.501], [-0.026, 5.796, 16.743], [0.969, 2.553, 18.638], [2.455, 6.861, 18.25], [2.022, 9.568, 15.955], [6.553, 10.093, 16.259], [6.184, 1.937, 21.165], [4.639, 4.868, 19.189], [3.724, 2.647, 10.561], [6.157, 4.704, 21.396], [9.538, 8.371, 17.509], [3.052, 4.205, 17.332], [9.319, 1.384, 17.099], [8.048, 2.739, 16.975], [1.647, 7.834, 15.712], [9.586, 4.795, 21.396], [1.015, 3.483, 12.845], [2.897, 9.306, 17.474], [5.356, 10.062, 14.855], [4.878, 6.057, 13.446], [2.287, 5.262, 14.75], [8.002, 6.266, 20.962], [0.88, 7.964, 19.866], [8.04, 3.169, 15.339], [2.393, 1.087, 16.58], [9.282, 7.368, 14.691], [4.812, 4.716, 17.096], [7.944, 7.528, 19.528], [0.41, 10.32, 16.033], [2.14, 4.739, 12.99], [0.75, 1.684, 16.965], [2.873, 9.882, 14.35], [9.128, 7.003, 16.334]]}, "run_times": ["melt and quench of 2 cells with the learned potential PET-MAD, 64 runs (176 atoms): 2,081 to 5,469 s each on 4 vCPUs (AMD EPYC, Intel Xeon).", "r²SCAN relaxation, 127 runs (176 atoms): 154 to 815 s each on 16 vCPUs (AMD EPYC, Intel Xeon).", "HSE06 single point, 4 runs (176 atoms): 682 to 804 s each on 16 vCPUs (AMD EPYC, Intel Xeon)."]}